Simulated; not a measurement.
{"formula": "RbCr2F7", "space_group": "P2/m", "property": "refractive index and optical absorption", "method": {"name": "r²SCAN+U by independent particles, moved to HSE06's gap, without excitons, local fields, phonons or spin–orbit coupling", "program": "dft", "known_error": "We have no test on magnets, and in our tests on 54 other crystals with direct gaps over 1.2 eV, it missed the refractive index measured below the gap by 3% on average."}, "notes": ["In a magnet one shift for all transitions is crude, and those within an ion's own shell, which colour many such crystals, are missing.", "The onsets share the error of HSE06's gap. In our tests on 44 magnetic insulators of 3d metals, HSE06 missed the measured gap, mostly an edge of absorption, by 0.7 eV on average, and was usually too wide.", "The remaining notes are on the crystal's structure and ground state.", "In our tests on five chlorides and bromides, the gap in r²SCAN with a U was up to 1.5 eV too narrow. We have tested no fluoride, whose gap may be several eV too narrow.", "r²SCAN+U can choose the wrong magnetic order, or give one to a crystal that really has none."], "structure": {"cell": {"a": 6.175, "b": 3.839, "c": 6.674, "beta": 103.08}, "sites": [["Rb", "1a", 0, 0, 0], ["Cr", "2n", 0.3132, 0.5, 0.6101], ["F", "1f", 0, 0.5, 0.5], ["F", "2m", 0.3099, 0, 0.6023], ["F", "2n", 0.2648, 0.5, 0.8705], ["F", "2n", 0.3652, 0.5, 0.3278]], "relaxed_in": "r²SCAN+U (U = 1 eV on Cr)", "starting_structure": "a calculated one from the Alexandria database"}, "values": {"refractive_index_at_long_wavelengths": 1.48, "electronic_permittivity": 2.19, "refractive_index_at_589_nm": 1.49, "refractive_index_at_589_nm_by_polarisation": {"at 44° from a": 1.47, "along b": 1.48, "at 31° from c": 1.53}, "birefringence_at_long_wavelengths": 0.054, "birefringence_at_589_nm": 0.057, "abbe_number": 62, "onset_of_direct_absorption_at_1_per_μm_eV": 5.25, "onset_above_band_gap_eV": 0.11, "onset_of_direct_absorption_at_10_per_μm_eV": 6.8, "direct_absorption_at_589_nm_per_μm": 0, "efficiency_of_an_ideal_solar_cell_0.5_μm_thick_by_direct_absorption_percent": 0.0}, "ground_state": {"method": "r²SCAN+U", "program": "dft", "energy_above_hull_meV_per_atom": 46, "magnetic_order": "antiferromagnetic"}, "notes_on_the_results": {"notes": ["Every transition is moved up by 1.81 eV, which makes the least direct gap 5.17 eV, as in HSE06. The band gap in HSE06 is 5.15 eV, and without phonons nothing is absorbed between the two.", "The transition across r²SCAN+U's least direct gap is forbidden or nearly so: its Kane energy 2|p|²/m is under 0.01 eV. No transition at that point up to 3.0 eV higher has a mean Kane energy of 1 eV.", "Some polarisation reaches 1 per μm at 5.22 eV, and at 5.73 eV all of them do, a spread of 0.51 eV. The first polarisation lies along a and the last at 33° from c, 73° apart.", "Up to 12 eV, the mean ε₂, smoothed by 0.1 eV, has peaks of 0.61 at 7.0 eV, 2.3 at 9.0 eV and 2.8 at 10.4 eV."]}, "run_times": {"this_property": ["HSE06 single point with band energies (20 atoms, 3×3×3 k-mesh, bands at 7 k-points, spin-polarised): 31 s on 16 vCPUs (AMD EPYC).", "r²SCAN+U single point with independent-particle optics (20 atoms, 135 k-points, 171 bands, k·p interpolation between the k-points, spin-polarised): 1.9 min on 16 vCPUs (Intel Xeon).", "r²SCAN+U single point with independent-particle optics (20 atoms, 135 k-points, 1 k-point for the optics, 53 empty bands, spin-polarised): 43 s on 16 vCPUs (Intel Xeon).", "Together these used 50 vCPU-minutes."]}}